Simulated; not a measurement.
{"formula": "Ca5Ir19P12", "space_group": "P-62m", "property": "optical response and colour of a metal", "method": {"name": "r²SCAN", "program": "dft", "known_error": "In our tests on 21 metals, its reflectance near 633 nm missed the measured one by 4 percentage points in the median, but by 19 to 28 in copper, TiN and AuAl₂, and in an earlier test by 38 in VN."}, "notes": ["The spectrum is that of independent particles, without local fields or spin–orbit coupling. The free electrons' damping isn't calculated, but taken as 0.1 eV. The transitions between bands are smeared by 0.1 eV, and their lifetimes, which would smooth peaks and dips, are left out.", "A reflectance is a flat surface's at normal incidence, and the colour is that of its mirror reflection in daylight. They and ε are means over polarisations. The film is free-standing and has that mean ε, and the sunlight is AM1.5G. The sphere is far smaller than the wavelength, and a value for a range is a mean over photon energy.", "The lowest plasmon is taken as the first energy at which ε₁ rises through zero with an ε₂ under 2, or under 5 if that zero is sharp. The strongest peak of energy loss can lie far higher. Over 8 eV ε₁ often grazes zero, so the plasmon can be many eV wide, and another zero could have counted. Its energy hasn't been tested against measurement."], "values": {"unscreened_plasma_energy_of_free_electrons_eV": 1.18, "least_unscreened_plasma_energy_over_polarisations_eV": 0.94, "polarisation_of_plasmon_and_onset": "along c", "lowest_plasmon_eV": 21.84, "interband_onset_eV": null, "reflectance_percent": {"450 nm": 45, "550 nm": 47, "633 nm": 45, "650 nm": 45}, "permittivity_at_633_nm": {"ε1": 9.9, "ε2": 16}, "interband_ε2": {"0.5 eV": 42, "0.75 eV": 38, "1 eV": 28, "1.25 eV": 24, "1.5 eV": 20, "2 eV": 17, "3 eV": 14, "5 eV": 9.6}, "colour_CIELAB": {"L*": 74, "a*": -3, "b*": 2, "C*": 3}, "sunlight_absorbed_by_an_opaque_piece_percent": 51, "daylight_through_a_10_nm_film_percent": 25, "width_of_hyperbolic_range_eV": 0.0, "absorption_of_a_small_sphere_in_water_um2_per_um3": {"400 to 700 nm": 11, "700 to 1350 nm": 4.9}, "mean_interband_ε2_from_800_to_2500_nm": 30}, "structure": {"cell": {"a": 12.587, "c": 3.968}, "sites": [["Ca", "2c", "1/3", "2/3", 0], ["Ca", "3g", 0.1823, 0, 0.5], ["Ir", "1a", 0, 0, 0], ["Ir", "3f", 0.5383, 0, 0], ["Ir", "3g", 0.7132, 0, 0.5], ["Ir", "6j", 0.1808, 0.8024, 0], ["Ir", "6k", 0.1306, 0.4924, 0.5], ["P", "3f", 0.358, 0, 0], ["P", "3f", 0.8196, 0, 0], ["P", "6k", 0.1734, 0.6892, 0.5]], "relaxed_in": "r²SCAN", "starting_structure": "a measured one from the Crystallography Open Database"}, "ground_state": {"method": "r²SCAN", "program": "dft", "energy_above_hull_meV_per_atom": 0, "magnetic_order": "none"}, "notes_on_the_results": {"notes": ["The free electrons' plasma energy is 1.18 eV (0.9 across c and 1.5 along c). The plasmon is given for light polarised along c, where the crystal conducts best. That polarisation's ε₁ first rises through zero at 0.16 eV, but with an ε₂ of 101 that is too damped to count as a plasmon. The lowest zero that is sharp, or has little loss, is the plasmon at 21.84 eV.", "For light polarised along c, the ε₂ of the transitions between bands is already over 1 at 0.3 eV, the lowest energy that is looked at, so no onset is given. A clear window, in which it stays under 1 just above the plasmon, is looked for only where the plasmon lies under 5 eV.", "At 633 nm, depending on the polarisation, it reflects 47% across c and 41% along c, a contrast of 6 points.", "The absorption of a small sphere of it in water has no strong, clear peak between 0.5 and 5 eV, but rises to 45 μm² per μm³ by 5 eV. The sphere's plasmon needs ε₁ near −3.5 and a small ε₂."]}, "run_times": {"this_property": ["r²SCAN single point with independent-particle optics (36 atoms, 176 k-points, 284 empty bands): 2.9 h on 16 vCPUs (Intel Xeon)."]}}